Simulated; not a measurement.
{"formula": "P2N7H12Br", "space_group": "P-1", "property": "relaxed structure and formation energy", "method": {"name": "r²SCAN+rVV10", "program": "dft", "known_error": "On molecular and organic crystals with hydrogen in our tests, none with a Hubbard U, it put 14 formation energies 0.1 eV per atom below their measured enthalpies, and made volumes 5% too small, on average. Its competing phases and elements may have used any of our builds. Put on one zero, their energies agreed within 0.13 meV per atom in nine of ten, but about one magnetic run in fifty ended in another state."}, "notes": ["The hull is built from a list of measured and predicted phases of these elements, in the same method. Most of those were relaxed by a learned potential and then loosely by DFT, which in a few left the potential's cell as it was.", "The formation energy leaves out zero-point energy, which matters with so much hydrogen, and in our tests those of compounds rich in N–H bonds lay 0.06 to 0.19 eV per atom below their measured enthalpies.", "The cohesive energy is relative to free atoms, and not to free molecules.", "A label such as P1 counts that element's sites, in the structure's order.", "Our list of phases has no other structure of this formula, so none was compared.", "In a crystal of molecules, the gap in r²SCAN+rVV10 was typically 35 to 45% narrower than by G₀W₀ in our tests."], "values": {"formation_energy_eV_per_atom": -0.487, "energy_above_hull_meV_per_atom": 9, "cohesive_energy_eV_per_atom": 3.68, "band_gap_eV": 5.0, "gap_is_direct": true, "least_direct_gap_eV": 5.0, "density_g_per_cm3": 1.96, "volume_Å3_per_atom": 9.71, "magnetic_order": "none", "dimensions_of_bonding": 0, "is_polar": false, "nearest_neighbours_Å": {"N–H": 1.01, "P–N": 1.59, "H–Br": 2.38}, "neighbours": {"P1 and P2": "4 N at 1.59 to 1.65 Å", "N1, N3, N4, N5, N6 and N7": "2 H at 1.01 to 1.02 Å (113 to 116° apart) and 1 P at 1.62 to 1.65 Å", "N2": "2 P at 1.59 and 1.60 Å (133° apart)", "H1, H5, H7, H8, H10 and H12": "1 N at 1.01 to 1.02 Å, facing 1 Br at 2.53 to 2.68 Å (N–H···Br 135 to 166°)", "H2 and H9": "1 N at 1.02 Å, facing 1 Br at 2.38 to 2.45 Å (N–H···Br 165 to 169°)", "H3, H6 and H11": "1 N at 1.02 Å, facing 1 N at 2.08 to 2.18 Å (N–H···N 167 to 173°)", "H4": "1 N at 1.01 Å, facing 1 N at 2.50 Å (N–H···N 129°)", "Br": "1 H at 2.38 Å"}, "lowest_mixture_of_other_formulas": [{"formula": "P3N9H12", "space_group": "P2_1/c", "share_of_atoms": 0.727, "formation_energy_eV_per_atom": -0.457, "structure_is_from": "the Materials Project"}, {"formula": "NH4Br", "space_group": "P-43m", "share_of_atoms": 0.273, "formation_energy_eV_per_atom": -0.6, "structure_is_from": "the Materials Project"}], "energy_above_that_mixture_meV_per_atom": 9}, "structure": {"cell": {"a": 5.799, "b": 7.336, "c": 10.902, "alpha": 107.21, "beta": 104.43, "gamma": 90.58}, "sites": [["P", "2i", 0.0894, 0.3663, 0.1996], ["P", "2i", 0.2814, 0.6949, 0.4367], ["N", "2i", 0.1487, 0.1439, 0.1638], ["N", "2i", 0.1394, 0.4917, 0.3525], ["N", "2i", 0.1835, 0.8541, 0.3631], ["N", "2i", 0.201, 0.658, 0.8581], ["N", "2i", 0.2619, 0.7193, 0.5871], ["N", "2i", 0.2592, 0.4588, 0.1295], ["N", "2i", 0.428, 0.2628, 0.5402], ["H", "2i", 0.026, 0.0427, 0.1613], ["H", "2i", 0.0066, 0.8448, 0.3159], ["H", "2i", 0.1234, 0.6452, 0.5983], ["H", "2i", 0.2977, 0.5482, 0.8266], ["H", "2i", 0.2826, 0.7477, 0.95], ["H", "2i", 0.2613, 0.9908, 0.4067], ["H", "2i", 0.2596, 0.3863, 0.0342], ["H", "2i", 0.3159, 0.1037, 0.1664], ["H", "2i", 0.3165, 0.8469, 0.6598], ["H", "2i", 0.2839, 0.6032, 0.152], ["H", "2i", 0.3219, 0.3386, 0.4874], ["H", "2i", 0.3782, 0.257, 0.6223], ["Br", "2i", 0.3655, 0.1535, 0.837]], "relaxed_in": "r²SCAN+rVV10", "before_relaxation": {"source": "a calculated one from the Materials Project", "space_group": "P-1", "cell": {"a": 6.093, "b": 7.531, "c": 11.321, "alpha": 108.64, "beta": 104.46, "gamma": 90.68}, "sites": [["P", "2i", 0.0962, 0.359, 0.2008], ["P", "2i", 0.2749, 0.6891, 0.4341], ["N", "2i", 0.1274, 0.135, 0.1674], ["N", "2i", 0.1473, 0.4842, 0.3511], ["N", "2i", 0.1753, 0.8409, 0.3621], ["N", "2i", 0.1799, 0.6467, 0.8617], ["N", "2i", 0.2546, 0.7169, 0.5804], ["N", "2i", 0.2772, 0.4311, 0.1356], ["N", "2i", 0.4472, 0.2592, 0.5407], ["H", "2i", 0.0001, 0.0451, 0.1667], ["H", "2i", 0.0041, 0.8315, 0.319], ["H", "2i", 0.1223, 0.6438, 0.5909], ["H", "2i", 0.2519, 0.5226, 0.8434], ["H", "2i", 0.2539, 0.738, 0.9526], ["H", "2i", 0.2543, 0.9751, 0.4035], ["H", "2i", 0.2754, 0.3563, 0.0419], ["H", "2i", 0.2855, 0.089, 0.1774], ["H", "2i", 0.3078, 0.8446, 0.6522], ["H", "2i", 0.32, 0.5721, 0.1599], ["H", "2i", 0.345, 0.3335, 0.4912], ["H", "2i", 0.4011, 0.2572, 0.6217], ["Br", "2i", 0.3729, 0.1624, 0.8268]]}}, "notes_on_the_results": {"notes": ["DFT reaches this structure both by itself and after a learned potential has taken the relaxation's first steps. No distortion of lower symmetry was looked for, except any that an order of spins or orbitals brings, so the crystal may be unstable against one.", "Through its 4 N, each P shares a corner with 1 P (P–N–P 133°). That count leaves out Br.", "The strongest bonds, judged by their lengths, form separate P₂N₇H₁₂ groups and single Br atoms, and the shortest contact between those is N–H at 2.08 Å. That joins two of one kind of part, and not parts of different kinds. Between atoms other than H it is N–N at 3.09 Å.", "The formation energy is relative to black P (measured enthalpies usually start from red P or else from white P, which lies higher), N₂ molecules, H₂ molecules and solid Br₂.", "The relaxed crystal is itself among the listed phases, one from the Materials Project, and the Materials Project or the COD lists a sample in its space group.", "No moments survive from a start with parallel spins.", "The band gap is direct, at Γ."]}, "run_times": {"relaxation_and_ground_state": ["The learned potential PET-MAD, first guess at the structure, which DFT may not use (44 atoms): 32 s on 4 vCPUs (Intel Xeon).", "r²SCAN+rVV10 single point, 2 runs (44 atoms, 24 k-points, spin-polarised): 11 s each on 16 vCPUs (AMD EPYC).", "r²SCAN+rVV10 relaxation, 4 runs (44 atoms): from 13 s (20 k-points, 7 steps) to 21 s (24 k-points, 12 steps) on 16 vCPUs (AMD EPYC), summing to 65 s.", "r²SCAN+rVV10 single point with band energies, 2 runs (44 atoms, 24 k-points): 7 s (bands at 15 k-points) and 14 s (bands at 107 k-points) on 16 vCPUs (AMD EPYC).", "Together these used 31 vCPU-minutes."]}}